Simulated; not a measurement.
{"formula": "TlPdRhF6", "space_group": "P312", "property": "relaxed structure and formation energy", "method": {"name": "r²SCAN", "program": "our DFT code", "known_error": "On oxides and halides in our tests, it missed measured formation enthalpies by 0.07 eV per atom and volumes by 1% on average. Its competing phases and elements may have used any of our builds. Put on one zero, their energies agreed within 0.13 meV per atom in nine of ten, but about one magnetic run in fifty ended in another state."}, "notes": ["A learned potential took the relaxation's first steps, and DFT finished it. No distortion of lower symmetry was looked for, except any that an order of spins or orbitals brings, so the crystal may be unstable against one.", "The values with spin–orbit coupling rest on a further run, with no atom moved and the spins started along c. All the others leave it out. In our tests on six compounds, our DFT code and VASP differed by 0.01 eV per atom on average in the coupling's effect on the formation energy.", "The hull is built from a list of measured and predicted phases of these elements, in the same method. Most of those were relaxed by a learned potential and then loosely by DFT, which in a few left the potential's cell as it was.", "In our tests the cohesive energies of 22 transition metals missed by 0.4 eV per atom on average, and a compound carries its elements' errors in proportion.", "Without spin–orbit coupling, which lowers free atoms of Tl, Pb, Bi and Po, the cohesive energy is too high.", "The formation energy is relative to hcp Tl, fcc Pd (ferromagnetic in r²SCAN, unlike the real metal; the moments lower that metal by about 10 meV per Pd atom), fcc Rh and F₂ molecules.", "Our list of phases has no other structure of this formula, so none was compared.", "Its gap is called direct or indirect in the zone of the magnetic cell, which is twice as large as the crystal's primitive cell and folds its bands.", "r²SCAN can choose the wrong magnetic order, or give one to a crystal that really has none."], "caution": "Some of these results are doubtful; see the notes after them.", "values": {"formation_energy_eV_per_atom": -1.711, "energy_above_hull_meV_per_atom": 26, "cohesive_energy_eV_per_atom": 3.59, "band_gap_eV": 1.57, "gap_is_direct": false, "least_direct_gap_eV": 1.58, "density_g_per_cm3": 5.52, "volume_Å3_per_atom": 17.65, "magnetic_order": "antiferromagnetic", "kind_of_order_is_decided_in_this_method": true, "net_moment_μB_per_formula_unit": 0.0, "formation_energy_with_spin_orbit_eV_per_atom": -1.69, "band_gap_with_spin_orbit_eV": 1.49, "dimensions_of_bonding": 3, "is_polar": false, "nearest_neighbours_Å": {"Rh–F": 1.99, "Pd–F": 2.19, "Tl–F": 2.75}, "neighbours": {"Tl": "6 F at 2.75 Å [TlF₆ octahedron, angles 78 to 105°]", "Pd": "6 F at 2.19 Å [PdF₆ octahedron, angles 75 to 97°]", "Rh": "6 F at 1.99 Å [RhF₆ octahedron, angles 85 to 93°]", "F": "1 Rh at 1.99 Å, 1 Pd at 2.19 Å (Rh–F–Pd 100°) and 1 Tl at 2.75 Å"}, "shortest_distances_of_other_pairs_Å": {"Pd–Rh": 3.2}, "lowest_mixture_of_other_formulas": [{"formula": "TlPdF3", "space_group": "Pm-3m", "share_of_atoms": 0.556, "formation_energy_eV_per_atom": -1.678, "structure_is_from": "the Materials Project"}, {"formula": "RhF3", "space_group": "R-3c", "share_of_atoms": 0.444, "formation_energy_eV_per_atom": -1.811, "structure_is_from": "the Materials Project"}], "energy_above_that_mixture_meV_per_atom": 26}, "structure": {"cell": {"a": 5.55, "c": 5.955}, "sites": [["Tl", "1a", 0, 0, 0], ["Pd", "1d", "1/3", "2/3", 0.5], ["Rh", "1f", "2/3", "1/3", 0.5], ["F", "6l", 0.3745, 0.0278, 0.6837]], "relaxed_in": "r²SCAN", "before_relaxation": {"source": "a calculated one from the Alexandria database", "space_group": "P312", "cell": {"a": 5.703, "c": 5.837}, "sites": [["Tl", "1a", 0, 0, 0], ["Pd", "1d", "1/3", "2/3", 0.5], ["Rh", "1f", "2/3", "1/3", 0.5], ["F", "6l", 0.3772, 0.0283, 0.6865]]}}, "notes_on_the_results": {"notes": ["The lowest orders that were compared lie within 1 meV per magnetic atom of each other, so in this method the crystal would order only below about 10 K, if at all, unless other pairs of spins couple more strongly.", "Through its 6 F, Tl shares corners with 6 Pd and 6 Rh. Through its 6 F, Pd shares edges with 3 Rh, and corners with 6 Tl. Through its 6 F, Rh shares edges with 3 Pd, and corners with 6 Tl.", "Without a U, the gap in r²SCAN of a compound with moments on an open d shell can be several times too narrow."]}, "run_times": {"relaxation_and_ground_state": ["The learned potential PET-MAD, first guess at the structure, which DFT may not use (9 atoms): 11 s on 4 vCPUs (AMD EPYC).", "Our DFT code, r²SCAN single point, 6 runs: from 9 s (9 atoms, 4×4×4 k-mesh, light settings) to 22 s (18 atoms, 32 k-points, spin-polarised, light settings) on 4 vCPUs, summing to 73 s.", "Our DFT code, r²SCAN relaxation (9 atoms, 4×4×4 k-mesh, spin-polarised, 6 steps): 21 s on 4 vCPUs (Intel Xeon).", "Our DFT code, r²SCAN relaxation, 3 runs (spin-polarised, 2 steps): from 6 s (9 atoms, 392 k-points) to 18 s (18 atoms, 196 k-points) on 16 vCPUs, summing to 34 s.", "Our DFT code, r²SCAN single point with band energies, 3 runs (18 atoms, 196 k-points, spin-polarised): from 14 s (bands at 19 k-points) to 20 s (bands at 42 k-points) on 16 vCPUs, summing to 51 s.", "Our DFT code, r²SCAN single point with band energies (18 atoms, 32 k-points, bands at 11 k-points, spin-polarised): 15 s on 4 vCPUs (Intel Xeon).", "Our DFT code, r²SCAN+SOC single point with band energies (18 atoms, 32 k-points, bands at 11 k-points): 20 s on 16 vCPUs (Intel Xeon).", "Together these used 36 vCPU-minutes."]}}